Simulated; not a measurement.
{"formula": "Ag3MnCr2Se6", "space_group": "C2/m", "property": "magnetocrystalline anisotropy and orbital moments", "method": {"name": "r²SCAN with spin–orbit coupling, in the projected form, by second variation, summed by tetrahedra, without the spins' canting", "program": "dft", "known_error": "On 20 ferromagnetic metals in our tests, given their measured structures and orders, it had the measured easy direction for 16 and the anisotropy constant within a factor of two for 10, but another order can reverse its sign. r²SCAN has no unique form for spins that can tilt. On 60 random magnets with small cells, in the DFT code but with smearing, older PAW data and coarser k-meshes, the spin–orbit part in its multicollinear form, which we trust less, differed from the projected form's by a median of 21%, and had the other sign for 6."}, "notes": ["The anisotropy field is 2K/M, the magnetic hardness is √(K/μ₀M²), and the bound on the energy product is for a coercivity as large as that field.", "The anisotropy is for 0 K, and includes the dipolar energy. We haven't tested the orbital moments against measurements.", "An element's sites are numbered as they come in the structure.", "The remaining notes are on the crystal's structure and ground state.", "Without a U, r²SCAN can turn an insulating sulfide or selenide with moments into a metal, as r²SCAN did GaV₄S₈ in our tests, though most such metals had no gap in HSE06 either.", "r²SCAN can give a metal moments that are too large, or that the real one lacks, and can choose the wrong order."], "structure": {"cell": {"a": 6.491, "b": 11.236, "c": 6.931, "beta": 108.56}, "sites": [["Ag", "2a", 0, 0, 0], ["Ag", "4g", 0, 0.3309, 0], ["Mn", "2d", 0, 0.5, 0.5], ["Cr", "4h", 0, 0.1663, 0.5], ["Se", "4i", 0.2328, 0, 0.7199], ["Se", "8j", 0.242, 0.3305, 0.7142]], "relaxed_in": "r²SCAN", "starting_structure": "a calculated one from the Alexandria database"}, "values": {"anisotropy_constant_MJ_per_m3": 0.29, "anisotropy_energy_meV_per_magnetic_atom": 0.15, "easy_axis": "[0.42 0 1]", "hard_axis": "b", "direction_is_clear_of_the_k_point_error": true, "anisotropy_field_T": 1.5, "magnetic_hardness_parameter": 1.24, "bound_on_the_energy_product_kJ_per_m3": 47, "spin_magnetisation_T": 0.49, "orbital_moments_μB": {"spins along [0.42 0 1]": {"Ag1": 0.004, "Ag2": 0.003, "Mn": 0.019, "Cr": -0.002, "Se1": 0.01, "Se2": 0.01}, "spins along [1 0 −0.08]": {"Ag1": 0.004, "Ag2": 0.006, "Mn": 0.015, "Cr": -0.007, "Se1": 0.006, "Se2": 0.008}}}, "ground_state": {"method": "r²SCAN", "program": "dft", "energy_above_hull_meV_per_atom": 45, "magnetic_order": "ferromagnetic"}, "notes_on_the_results": {"notes": ["Spin–orbit coupling is added to the collinear state by second variation. In r²SCAN the spin moments within atomic spheres are Ag1 −0.03, Ag2 −0.03, Mn 4.06, Cr 3.03, Se1 −0.11, Se2 −0.12 μB. The magnetic atoms are taken to be those of Mn and Cr.", "The easiest direction is [0.42 0 1]. Spins along [1 0 −0.08] cost 0.145 meV per magnetic atom more, and along b, the hardest, 0.189. The barrier between the first two is K = 0.291 MJ/m³, to within about 0.044 from the k-points and how they are summed.", "In meV per magnetic atom, the energy along [1 0 −0.08] less that along [0.42 0 1] is made of +0.153 from spin–orbit coupling in second variation with smearing, +0.044 from removing the smearing and −0.052 from the dipolar fields between the atoms (without a sample's shape). Half the change in each element's spin–orbit energy is Ag −0.022, Mn +0.010, Cr −0.007, Se +0.167. That splits what two elements cause together equally between them, and would add up to the first part if second order were exact.", "Orbital moments are means over a site's atoms, projected on orthogonalised (Löwdin) atomic orbitals, in second variation, and positive where parallel to the atom's spin.", "The dipolar part is summed over the spin density of the run without spin–orbit coupling. It leaves out each atom's field on itself, taking an atom to be all the points that lie nearest to it. With touching spheres as the atoms, it would be −0.050 meV per magnetic atom, in place of −0.052.", "In its projected form, r²SCAN sees the spin density only along the direction that is being tested, so a tilt of the spins away from that direction has no exchange field. Symmetry lets the spins cant when they lie along some of these directions. The projected form leaves out the energy of that canting, which can exceed the whole anisotropy, and reverse its sign.", "The finest k-mesh has 1,440 points. The directions' energies are summed on it by tetrahedra, which have no smearing but converge more slowly with the k-mesh. The density, the spin and orbital moments and the elements' shares have a Gaussian smearing of 0.1 eV. The PAW data and the cutoff, of 528 eV, are the defaults of the DFT code."]}, "run_times": {"this_property": ["r²SCAN single point (12 atoms, 180 k-points, spin-polarised): 41 s on 8 vCPUs (Intel Xeon).", "NumPy and SciPy, dipolar sum over the spin density: 8 s on 8 vCPUs (Intel Xeon).", "r²SCAN single point with force-theorem magnetic anisotropy, continued from the converged state (12 atoms, 180 k-points, 1,440-point k-mesh for the non-self-consistent bands, spin-polarised): 7.1 min on 8 vCPUs (Intel Xeon).", "Together these used 63 vCPU-minutes."]}}